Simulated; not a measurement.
{"property": "adsorption energy", "adsorbate": "Si2Cl6", "adsorbate_name": "hexachlorodisilane", "adsorbate_formula": "Cl6Si2", "surface": "bare C54-TiSi₂(001)", "series": ["Adsorption of Si2Cl6 on bare silicides and aluminides, changing the compound"], "definition": "The energy of the slab with one adsorbate, less those of the relaxed clean slab and the free adsorbate, so that a negative one means binding. It has no zero-point, thermal or spin–orbit term.", "method": "Plane-wave PAW DFT, with a dipole correction and Gaussian smearing of 0.2 eV, extrapolated to none. r²SCAN+rVV10 relaxed the slabs at a cutoff of 570 eV with a shifted 2×2 mesh, and their energies are single points with a Γ-centred 3×3 mesh. rev-vdW-DF2, vdW-DF2 and optB88-vdW each relaxed the lowest structure and its references again, with no search of its own (so a looser form may be lower in it) and with the slab scaled to its own lattice, at 510 eV (570 for vdW-DF2 and optB88-vdW). The free adsorbate is in a box, at Γ with 0.01 eV of smearing. The DFT code's cutoffs are the middle of a smooth edge, and its single points have its search for lower electronic states. The slab's runs have no spin.", "slab": "The slab was cut from the bulk crystal, with 4 atomic layers. The lowest 2 are held at the bulk's places. Its cell has 32 Ti and 64 Si, and one adsorbate on one side, which is 0.64 per nm².", "search": "The learned potential PET-MAD with D3 and another learned potential proposed poses from 240 starts and 48 further moves. DFT took a few steps in 14 trials, and went on to relax 3. The search was for the whole molecule, and didn't look for its reactions, whose products may lie much lower. Starts were put in contact, so a barrier may lie between the gas and a structure here.", "known_errors": "This sort of face wasn't checked against measurements. On others r²SCAN+rVV10 mostly bound small adsorbates too strongly, with mean errors of 23% for atoms, radicals and CO on bare metals, 31% for other molecules there and 41% on bare conducting compounds. Against the RPA on its own structures, on Cu, Ru, Mo and TiN, r²SCAN+rVV10 bound molecules more strongly by 0.42 eV on average (44%, in 38 cases), and atoms and radicals by 0.45 eV (12%, in 17). rev-vdW-DF2 did so by 21% and 13%. In 70 random cases, two searches that were at least as thorough as this one differed by over 0.05 eV in five (by up to 1.2 eV, or about 50%), and in a sixth only one of them found a minimum with the molecule whole. So a lower structure is missed in a few per cent or more. In 25 cases, 1.3 to 2 times the area moved the energy by 0.02 eV on average (1%), and 0.19 at most. On ten metallic faces two more held layers moved CO's and O's energies by 0.06 eV on average (2%), and by 0.13 at most.", "notes": ["This four-layer slab takes a slight (2×1) distortion, which is calculated and not a measured one.", "The energies here count from a higher, metastable form."], "doubts": ["Some of these results are doubtful; see the notes after them."], "adsorption_energy_eV": {"r²SCAN+rVV10": -2.6, "rev-vdW-DF2": null, "vdW-DF2": null, "optB88-vdW": null}, "why_null": {"rev-vdW-DF2": "It didn't keep this form in that functional. It is split into Cl4Si2 (bonded to the surface's Si and Ti) and 2 × Cl (bonded to the surface's Ti). Within the adsorbate 2 Si–Cl bonds opened. Within the slab 1 Si–Si bond opened.", "vdW-DF2": "The slab doesn't keep its form in that functional, where atoms of the clean one moved by up to 3.0 Å.", "optB88-vdW": "It didn't keep this form in that functional. It is split into Cl4Si2 (bonded to the surface's Si and Ti) and 2 × Cl (bonded to the surface's Ti). Within the adsorbate 2 Si–Cl bonds opened. Within the slab 3 Si–Si bonds opened and 1 Si–Si bond formed."}, "lower_product_from_another_start": {"about": "So in r²SCAN+rVV10 the whole adsorbate is at best metastable. The barrier to this wasn't calculated and may be high, and other products may lie lower.", "binding": "It is split into Cl2Si2 (bonded to the surface's Si and Ti), 3 × Cl (bonded to the surface's Ti) and Cl (bonded to the surface's Si and Ti). Within the adsorbate 4 Si–Cl bonds opened. Within the slab 2 Si–Si bonds opened.", "energy_from_the_same_zero_eV": {"r²SCAN+rVV10": -4.8, "rev-vdW-DF2": -4.82, "vdW-DF2": null, "optB88-vdW": -4.84}, "why_null": {"vdW-DF2": "The slab doesn't keep its form in that functional, where atoms of the clean one moved by up to 3.0 Å."}}, "in_r²SCAN+rVV10": {"geometry": {"about": "A bond here is a distance within 0.4 Å of the sum of two covalent radii, or 0.3 Å with H.", "binding": "3 of its Cl are each bonded to 1 Ti of the surface; 1 of its Si is bonded to 1 Si of the surface. Within the slab 1 Si–Si bond opened.", "bonds_to_the_surface": {"adsorbate Cl (which had bonds to 1 Si) to surface Ti": {"ang": [2.41, 2.42, 2.64], "bond_index_ICOBI": [0.46, 0.46, 0.27]}, "adsorbate Si (which had bonds to 3 Cl and 1 Si) to surface Si": {"ang": [2.39], "bond_index_ICOBI": [0.78]}}, "height_of_its_lowest_Cl_over_the_outermost_Si_and_Ti_ang": 2.38, "its_most_changed_bonds_free_and_adsorbed_ang": {"Si–Cl": [[2.033, 2.453], [2.034, 2.426], [2.034, 2.169], [2.033, 2.094]], "Si–Si": [[2.327, 2.444]]}, "largest_move_in_the_slab_but_for_H_ang": {"Si": 0.4}, "shortest_distance_to_its_periodic_images_ang": 7.33}, "parts_of_the_energy_eV": {"straining_the_slab": 0.41, "straining_the_adsorbate": 4.26, "joining_the_two_in_those_shapes": -7.27}, "rVV10's_term_within_the_whole_eV": -0.71, "bader_charges_e": {"net_on_the_adsorbate's_atoms": -1.24, "at_its_closest_bonds_before_and_after": {"adsorbate Cl (which had bonds to 1 Si)": [-0.76, -0.7], "surface Ti": [1.23, 1.34], "adsorbate Si (which had bonds to 3 Cl and 1 Si)": [2.27, 1.2], "surface Si": [-0.66, -0.28]}}, "dipole_of_the_free_adsorbate_debye": 0.0, "work_function_clean_and_covered_eV": [3.84, 4.51], "d_band_centre_of_the_clean_site_from_the_fermi_level_eV": {"Ti": 0.96}, "structure": {"about": "In Å, from the slab's nearest atom, with z along the outward normal.", "cell_ang": [[12.547, 0.0, 0.0], [-1.763, 12.492, 0.0], [0.0, 0.0, 27.0]], "adsorbate": ["Si 0.81 -0.13 2.24", "Cl 3.04 0.02 5.00", "Si 2.94 -0.90 3.17", "Cl 3.16 -2.91 3.51", "Cl 4.95 -0.44 2.47", "Cl 1.84 2.07 2.29", "Cl 0.21 -2.51 2.21", "Cl -0.45 0.28 3.87"], "nearest_atoms_of_the_slab": ["Si 0.00 0.00 0.00", "Ti 1.96 2.20 -0.11", "Ti 0.89 -2.58 -0.11", "Ti 5.44 -0.95 -0.07", "Si 2.69 -0.49 -0.20", "Si -1.88 -1.76 -0.22", "Si 4.59 1.50 -0.26", "Si -0.81 -4.82 -0.24", "Si 1.02 4.66 -0.20", "Si 3.66 -3.03 -0.21", "Si -0.99 2.77 -0.20", "Si 1.76 -5.04 -0.21", "Si 7.12 1.33 -0.20", "Si 3.59 4.46 -0.22"]}}, "orbital_levels_from_the_vacuum_eV": {"about": "An empty level within 1.2 eV of the vacuum is left out.", "r²SCAN+rVV10": {"free_adsorbate": {"highest_filled": -7.79, "lowest_empty": -1.72}}}, "notes_on_the_results": {"doubts": ["It counts as whole, but has 2 Si–Cl bonds stretched by over 18%, and so has gone part of the way to a reaction."]}, "runs_below": "They are those on the slab with its adsorbate, and any that ran out of memory. The references' had like inputs, and are left out with their warnings. The first steps were stopped after six on purpose, which the DFT code can call a failure.", "run_times": ["relaxations with a learned potential, and not DFT (104 atoms): 33 s on one shared H100.", "search for poses with the learned potential PET-MAD-S 1.6.0 and D3 (104 atoms): 1,227 s on 16 vCPUs (Intel Xeon).", "r²SCAN+rVV10 first steps from several poses in the DFT code, 4 runs (104 atoms): 299 to 955 s each on 8 vCPUs (AMD EPYC).", "r²SCAN+rVV10 relaxation, 3 runs (104 atoms): 224 to 762 s each on 8 vCPUs (AMD EPYC, Intel Xeon).", "r²SCAN+rVV10 single point, 2 runs (104 atoms): 213 to 360 s each on 16 vCPUs (AMD EPYC).", "rev-vdW-DF2 relaxation, 2 runs (104 atoms): 420 to 496 s each on 8 vCPUs (AMD EPYC, Intel Xeon).", "rev-vdW-DF2 single point, 2 runs (104 atoms): 43 to 168 s each on 16 vCPUs (AMD EPYC, Intel Xeon).", "vdW-DF2 relaxation, 2 runs (104 atoms): 849 to 1,240 s each on 8 vCPUs (Intel Xeon).", "vdW-DF2 single point, 2 runs (104 atoms): 124 to 252 s each on 16 vCPUs (Intel Xeon).", "optB88-vdW relaxation, 2 runs (104 atoms): 515 to 1,200 s each on 8 vCPUs (Intel Xeon).", "optB88-vdW single point, 2 runs (104 atoms): 61 to 84 s each on 16 vCPUs (AMD EPYC)."]}